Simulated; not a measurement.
{"series": "On fluorinated monoclinic ZrO₂(-111), with 18.0 F per nm², a reagent hands one CH₃ to one Zr atom, and leaves with one of the surface's halogen atoms", "what_changes": "the reagent", "about": "These values are gathered from the members' own records, and the series may have further members that aren't given here. A pair of members is compared in the methods that have both. The methods disagree on it if two put it in opposite orders, each by more than any stated margin, and it's otherwise too close to tell if one is within that margin. Signs are counted likewise. A percentage is null where the mean size is within the margin. Agreement between methods doesn't show that they're right.", "quantities": [{"quantity": "the barrier from the lowest earlier minimum on the surface to the saddle, in eV", "methods_and_checks": ["A model of a step in thermal atomic layer etching. Materials and reagents are varied systematically, so this pair needn't be a known or workable etch. A star marks what is bound to the surface. Each gas is the one written molecule, though some would condense or form dimers, as those of Al and Ga do strongly. Plane-wave PAW DFT on slabs in the DFT code, with no zero-point terms. A learned potential proposed the structures, r²SCAN+rVV10 converged them, and any other method is a single point on those. This sort missed our check against the temperatures at which chlorosilanes begin to exchange Cl for F on fluoride powders, which tests only an order. Over 14 cases, the path's highest point over the free reagent in r²SCAN+rVV10 put 16 of 22 like pairs (73%) in the measured order, where the mark was 75% and chance gives 50%. No other reagent or sort of surface was tested. Si(CH₃)₄, which doesn't react, lay above SiCl₄ on 5 of the 5 fluorides that have both values, where the mark was 5 of 6. No single step's measured barrier was found. RPBE has no dispersion term, so can put a state that dispersion binds, as it does a large adsorbed molecule, far too high. The methods' agreement is therefore also counted without it. A search with twice the effort and another seed led DFT to a highest saddle or a product over 0.1 eV lower in 8 of 28 repeated cases (by up to 1.19 eV), and to another sort of outcome in 3. On bare oxides alone, it found a lower one in 4 of 7. "], "members": [{"member": "AlCl(CH₃)₂", "note": "No reliable value was found."}, {"member": "B(CH₃)₃", "note": "F* + B(CH₃)₃ → CH₃* + BF(CH₃)₂. B goes to a terminal F of the same Zr atom. It's on the prepared surface, which can rebuild to a lower form. Its own record lists a doubt.", "r²SCAN+rVV10": 1.25, "HSE06-D3(BJ)": 1.29, "rev-vdW-DF2": 1.28, "RPBE": 1.7, "ωB97M-V": 1.28}, {"member": "Ga(CH₃)₃", "note": "F* + Ga(CH₃)₃ → CH₃* + GaF(CH₃)₂. Ga goes to a terminal F of the same Zr atom. In r²SCAN+rVV10 this path's own products lie 0.9 eV above the saddle. It's on the prepared surface, which can rebuild to a lower form. Its own record lists a doubt. ", "r²SCAN+rVV10": 0.61, "HSE06-D3(BJ)": 0.63, "rev-vdW-DF2": 0.61, "RPBE": 0.87, "ωB97M-V": 0.66}, {"member": "In(CH₃)₃", "note": "F* + In(CH₃)₃ → CH₃* + InF(CH₃)₂. In goes to a terminal F of the same Zr atom. In r²SCAN+rVV10 this path's own products lie 1.2 eV above the saddle. It's on the prepared surface, which can rebuild to a lower form. Its own record lists a doubt.", "r²SCAN+rVV10": 0.42, "HSE06-D3(BJ)": 0.47, "rev-vdW-DF2": 0.44, "RPBE": 0.68}, {"member": "Si(CH₃)₄", "note": "F* + Si(CH₃)₄ → CH₃* + SiF(CH₃)₃. Si goes to a terminal F that isn't bonded to that Zr atom. The path starts after a move of one of the surface's F, whose barrier is unknown. In r²SCAN+rVV10 this path's own products lie 0.2 eV above the saddle. It's on the prepared surface, which can rebuild to a lower form. Its own record lists a doubt.", "r²SCAN+rVV10": 1.59, "HSE06-D3(BJ)": 1.58, "rev-vdW-DF2": 1.63, "RPBE": 2.59, "ωB97M-V": 1.49}, {"member": "Zn(CH₃)₂", "note": "F* + Zn(CH₃)₂ → CH₃* + ZnF(CH₃). Zn goes to a terminal F of the same Zr atom. In r²SCAN+rVV10 this path's own products lie 0.9 eV above the saddle. It's on the prepared surface, which can rebuild to a lower form. Its own record lists a doubt.", "r²SCAN+rVV10": 0.71, "HSE06-D3(BJ)": 0.76, "rev-vdW-DF2": 0.85, "RPBE": 1.07, "ωB97M-V": 0.77}], "agreement": {"margin": 0.03, "all methods but RPBE": {"on_each_member's_sign": {"agree": 5, "disagree": 0}, "on_each_pair's_order": {"agree": 10, "disagree": 0}}, "all methods": {"on_each_member's_sign": {"agree": 5, "disagree": 0}, "on_each_pair's_order": {"agree": 10, "disagree": 0}}, "HSE06-D3(BJ) against r²SCAN+rVV10": {"on_each_member's_sign": {"agree": 5, "disagree": 0}, "on_each_pair's_order": {"agree": 10, "disagree": 0}, "mean_difference": 0.03, "mean_absolute_difference_as_percent_of_the_mean_size": 3.7, "mean_absolute_difference_in_changes_between_members_as_percent_of_their_mean_size": 5.0}, "rev-vdW-DF2 against r²SCAN+rVV10": {"on_each_member's_sign": {"agree": 5, "disagree": 0}, "on_each_pair's_order": {"agree": 10, "disagree": 0}, "mean_difference": 0.046, "mean_absolute_difference_as_percent_of_the_mean_size": 5.0, "mean_absolute_difference_in_changes_between_members_as_percent_of_their_mean_size": 10.1}, "ωB97M-V against r²SCAN+rVV10": {"on_each_member's_sign": {"agree": 4, "disagree": 0}, "on_each_pair's_order": {"agree": 6, "disagree": 0}, "mean_difference": 0.01, "mean_absolute_difference_as_percent_of_the_mean_size": 5.8, "mean_absolute_difference_in_changes_between_members_as_percent_of_their_mean_size": 14.4}, "RPBE against r²SCAN+rVV10": {"on_each_member's_sign": {"agree": 5, "disagree": 0}, "on_each_pair's_order": {"agree": 10, "disagree": 0}, "mean_difference": 0.466, "mean_absolute_difference_as_percent_of_the_mean_size": 50.9, "mean_absolute_difference_in_changes_between_members_as_percent_of_their_mean_size": 56.0}}}, {"quantity": "the largest rise on the whole way from the reactants to the products, any desorption included, in eV", "methods_and_checks": ["A model of a step in thermal atomic layer etching. Materials and reagents are varied systematically, so this pair needn't be a known or workable etch. A star marks what is bound to the surface. Each gas is the one written molecule, though some would condense or form dimers, as those of Al and Ga do strongly. Plane-wave PAW DFT on slabs in the DFT code, with no zero-point terms. A learned potential proposed the structures, r²SCAN+rVV10 converged them, and any other method is a single point on those. This sort missed our check against the temperatures at which chlorosilanes begin to exchange Cl for F on fluoride powders, which tests only an order. Over 14 cases, the path's highest point over the free reagent in r²SCAN+rVV10 put 16 of 22 like pairs (73%) in the measured order, where the mark was 75% and chance gives 50%. No other reagent or sort of surface was tested. Si(CH₃)₄, which doesn't react, lay above SiCl₄ on 5 of the 5 fluorides that have both values, where the mark was 5 of 6. No single step's measured barrier was found. RPBE has no dispersion term, so can put a state that dispersion binds, as it does a large adsorbed molecule, far too high. The methods' agreement is therefore also counted without it. A search with twice the effort and another seed led DFT to a highest saddle or a product over 0.1 eV lower in 8 of 28 repeated cases (by up to 1.19 eV), and to another sort of outcome in 3. On bare oxides alone, it found a lower one in 4 of 7. "], "members": [{"member": "AlCl(CH₃)₂", "note": "F* + AlCl(CH₃)₂ → CH₃* + AlFCl(CH₃). Al goes to a bridging F that isn't bonded to that Zr atom. The Al–F bond is already made at the path's start, and its forming may have a barrier. The path starts after a move of one of the surface's F, whose barrier is unknown. In r²SCAN+rVV10 this path's own products lie 0.7 eV above the saddle. No path was converged up to one of its minima, so a higher saddle may lie there. It's on the prepared surface, which can rebuild to a lower form. Its own record lists a doubt. It counts from the gas bound at another site.", "r²SCAN+rVV10": 1.83, "HSE06-D3(BJ)": 1.87, "rev-vdW-DF2": 1.55, "RPBE": 0.93, "ωB97M-V": 1.85}, {"member": "B(CH₃)₃", "note": "F* + B(CH₃)₃ → CH₃* + BF(CH₃)₂. B goes to a terminal F of the same Zr atom. It's on the prepared surface, which can rebuild to a lower form. Its own record lists a doubt.", "r²SCAN+rVV10": 1.25, "HSE06-D3(BJ)": 1.29, "rev-vdW-DF2": 1.28, "RPBE": 1.98, "ωB97M-V": 1.28}, {"member": "Ga(CH₃)₃", "note": "F* + Ga(CH₃)₃ → CH₃* + GaF(CH₃)₂. Ga goes to a terminal F of the same Zr atom. In r²SCAN+rVV10 this path's own products lie 0.9 eV above the saddle. It's on the prepared surface, which can rebuild to a lower form. In r²SCAN+rVV10 it is the leaving molecule's desorption (with any later settling of the surface), after the exchange, from the most strongly bound state that a separate search found, into which no path was calculated. Along the path alone it's 1.53 eV. Its own record lists a doubt.", "r²SCAN+rVV10": 2.01, "HSE06-D3(BJ)": 2.1, "rev-vdW-DF2": 1.69, "RPBE": 1.14, "ωB97M-V": 2.06}, {"member": "In(CH₃)₃", "note": "F* + In(CH₃)₃ → CH₃* + InF(CH₃)₂. In goes to a terminal F of the same Zr atom. In r²SCAN+rVV10 this path's own products lie 1.2 eV above the saddle. It's on the prepared surface, which can rebuild to a lower form. In r²SCAN+rVV10 it is the leaving molecule's desorption (with any later settling of the surface), after the exchange, from the most strongly bound state that a separate search found, into which no path was calculated. Along the path alone it's 1.62 eV. Its own record lists a doubt.", "r²SCAN+rVV10": 2.42, "HSE06-D3(BJ)": 2.54, "rev-vdW-DF2": 2.09, "RPBE": 1.09}, {"member": "Si(CH₃)₄", "note": "F* + Si(CH₃)₄ → CH₃* + SiF(CH₃)₃. Si goes to a terminal F that isn't bonded to that Zr atom. The path starts after a move of one of the surface's F, whose barrier is unknown. In r²SCAN+rVV10 this path's own products lie 0.2 eV above the saddle. It's on the prepared surface, which can rebuild to a lower form. Its path ends far above the lowest product."}, {"member": "Zn(CH₃)₂", "note": "F* + Zn(CH₃)₂ → CH₃* + ZnF(CH₃). Zn goes to a terminal F of the same Zr atom. In r²SCAN+rVV10 this path's own products lie 0.9 eV above the saddle. It's on the prepared surface, which can rebuild to a lower form. In r²SCAN+rVV10 it is the leaving molecule's desorption (with any later settling of the surface), after the exchange, from the most strongly bound state that was found, into which no path was calculated. Along the path alone it's 1.65 eV. Its own record lists a doubt.", "r²SCAN+rVV10": 1.86, "HSE06-D3(BJ)": 1.87, "rev-vdW-DF2": 1.49, "RPBE": 1.39, "ωB97M-V": 1.88}], "agreement": {"margin": 0.03, "all methods but RPBE": {"on_each_member's_sign": {"agree": 5, "disagree": 0}, "on_each_pair's_order": {"agree": 9, "disagree": 0, "too_close_to_tell": 1}}, "all methods": {"on_each_member's_sign": {"agree": 5, "disagree": 0}, "on_each_pair's_order": {"agree": 2, "disagree": 8}}, "HSE06-D3(BJ) against r²SCAN+rVV10": {"on_each_member's_sign": {"agree": 5, "disagree": 0}, "on_each_pair's_order": {"agree": 9, "disagree": 0, "too_close_to_tell": 1}, "mean_difference": 0.06, "mean_absolute_difference_as_percent_of_the_mean_size": 3.2, "mean_absolute_difference_in_changes_between_members_as_percent_of_their_mean_size": 10.7}, "rev-vdW-DF2 against r²SCAN+rVV10": {"on_each_member's_sign": {"agree": 5, "disagree": 0}, "on_each_pair's_order": {"agree": 9, "disagree": 0, "too_close_to_tell": 1}, "mean_difference": -0.254, "mean_absolute_difference_as_percent_of_the_mean_size": 14.2, "mean_absolute_difference_in_changes_between_members_as_percent_of_their_mean_size": 33.7}, "ωB97M-V against r²SCAN+rVV10": {"on_each_member's_sign": {"agree": 4, "disagree": 0}, "on_each_pair's_order": {"agree": 5, "disagree": 0, "too_close_to_tell": 1}, "mean_difference": 0.03, "mean_absolute_difference_as_percent_of_the_mean_size": 1.7, "mean_absolute_difference_in_changes_between_members_as_percent_of_their_mean_size": 4.3}, "RPBE against r²SCAN+rVV10": {"on_each_member's_sign": {"agree": 5, "disagree": 0}, "on_each_pair's_order": {"agree": 2, "disagree": 7, "too_close_to_tell": 1}, "mean_difference": -0.568, "mean_absolute_difference_as_percent_of_the_mean_size": 45.9, "mean_absolute_difference_in_changes_between_members_as_percent_of_their_mean_size": 180.6}}}, {"quantity": "the saddle's energy from the gas, in eV", "methods_and_checks": ["A model of a step in thermal atomic layer etching. Materials and reagents are varied systematically, so this pair needn't be a known or workable etch. A star marks what is bound to the surface. Each gas is the one written molecule, though some would condense or form dimers, as those of Al and Ga do strongly. Plane-wave PAW DFT on slabs in the DFT code, with no zero-point terms. A learned potential proposed the structures, r²SCAN+rVV10 converged them, and any other method is a single point on those. This sort missed our check against the temperatures at which chlorosilanes begin to exchange Cl for F on fluoride powders, which tests only an order. Over 14 cases, the path's highest point over the free reagent in r²SCAN+rVV10 put 16 of 22 like pairs (73%) in the measured order, where the mark was 75% and chance gives 50%. No other reagent or sort of surface was tested. Si(CH₃)₄, which doesn't react, lay above SiCl₄ on 5 of the 5 fluorides that have both values, where the mark was 5 of 6. No single step's measured barrier was found. RPBE has no dispersion term, so can put a state that dispersion binds, as it does a large adsorbed molecule, far too high. The methods' agreement is therefore also counted without it. A search with twice the effort and another seed led DFT to a highest saddle or a product over 0.1 eV lower in 8 of 28 repeated cases (by up to 1.19 eV), and to another sort of outcome in 3. On bare oxides alone, it found a lower one in 4 of 7. "], "members": [{"member": "AlCl(CH₃)₂", "note": "No reliable value was found."}, {"member": "B(CH₃)₃", "note": "F* + B(CH₃)₃ → CH₃* + BF(CH₃)₂. B goes to a terminal F of the same Zr atom. It's on the prepared surface, which can rebuild to a lower form. Its own record lists a doubt.", "r²SCAN+rVV10": 0.85, "HSE06-D3(BJ)": 0.83, "rev-vdW-DF2": 0.97, "RPBE": 1.98, "ωB97M-V": 0.85}, {"member": "Ga(CH₃)₃", "note": "F* + Ga(CH₃)₃ → CH₃* + GaF(CH₃)₂. Ga goes to a terminal F of the same Zr atom. In r²SCAN+rVV10 this path's own products lie 0.9 eV above the saddle. It's on the prepared surface, which can rebuild to a lower form. Its own record lists a doubt.", "r²SCAN+rVV10": 0.04, "HSE06-D3(BJ)": 0.0, "rev-vdW-DF2": 0.2, "RPBE": 1.14, "ωB97M-V": 0.08}, {"member": "In(CH₃)₃", "note": "F* + In(CH₃)₃ → CH₃* + InF(CH₃)₂. In goes to a terminal F of the same Zr atom. In r²SCAN+rVV10 this path's own products lie 1.2 eV above the saddle. It's on the prepared surface, which can rebuild to a lower form. Its own record lists a doubt.", "r²SCAN+rVV10": -0.21, "HSE06-D3(BJ)": -0.22, "rev-vdW-DF2": -0.01, "RPBE": 0.99}, {"member": "Si(CH₃)₄", "note": "F* + Si(CH₃)₄ → CH₃* + SiF(CH₃)₃. Si goes to a terminal F that isn't bonded to that Zr atom. The path starts after a move of one of the surface's F, whose barrier is unknown. In r²SCAN+rVV10 this path's own products lie 0.2 eV above the saddle. It's on the prepared surface, which can rebuild to a lower form. Its own record lists a doubt.", "r²SCAN+rVV10": 1.19, "HSE06-D3(BJ)": 1.08, "rev-vdW-DF2": 1.32, "RPBE": 2.87, "ωB97M-V": 1.06}, {"member": "Zn(CH₃)₂", "note": "F* + Zn(CH₃)₂ → CH₃* + ZnF(CH₃). Zn goes to a terminal F of the same Zr atom. In r²SCAN+rVV10 this path's own products lie 0.9 eV above the saddle. It's on the prepared surface, which can rebuild to a lower form. Its own record lists a doubt.", "r²SCAN+rVV10": 0.25, "HSE06-D3(BJ)": 0.22, "rev-vdW-DF2": 0.53, "RPBE": 1.39, "ωB97M-V": 0.31}], "agreement": {"margin": 0.03, "all methods but RPBE": {"on_each_member's_sign": {"agree": 3, "disagree": 0, "too_close_to_tell": 2}, "on_each_pair's_order": {"agree": 10, "disagree": 0}}, "all methods": {"on_each_member's_sign": {"agree": 3, "disagree": 1, "too_close_to_tell": 1}, "on_each_pair's_order": {"agree": 10, "disagree": 0}}, "HSE06-D3(BJ) against r²SCAN+rVV10": {"on_each_member's_sign": {"agree": 4, "disagree": 0, "too_close_to_tell": 1}, "on_each_pair's_order": {"agree": 10, "disagree": 0}, "mean_difference": -0.042, "mean_absolute_difference_as_percent_of_the_mean_size": 8.3, "mean_absolute_difference_in_changes_between_members_as_percent_of_their_mean_size": 6.1}, "rev-vdW-DF2 against r²SCAN+rVV10": {"on_each_member's_sign": {"agree": 4, "disagree": 0, "too_close_to_tell": 1}, "on_each_pair's_order": {"agree": 10, "disagree": 0}, "mean_difference": 0.178, "mean_absolute_difference_as_percent_of_the_mean_size": 35.0, "mean_absolute_difference_in_changes_between_members_as_percent_of_their_mean_size": 10.8}, "ωB97M-V against r²SCAN+rVV10": {"on_each_member's_sign": {"agree": 4, "disagree": 0}, "on_each_pair's_order": {"agree": 6, "disagree": 0}, "mean_difference": -0.0075, "mean_absolute_difference_as_percent_of_the_mean_size": 9.9, "mean_absolute_difference_in_changes_between_members_as_percent_of_their_mean_size": 15.1}, "RPBE against r²SCAN+rVV10": {"on_each_member's_sign": {"agree": 4, "disagree": 1}, "on_each_pair's_order": {"agree": 10, "disagree": 0}, "mean_difference": 1.25, "mean_absolute_difference_as_percent_of_the_mean_size": 246.1, "mean_absolute_difference_in_changes_between_members_as_percent_of_their_mean_size": 34.1}}}, {"quantity": "the adsorption energy, in eV", "methods_and_checks": ["A model of a step in thermal atomic layer etching. Materials and reagents are varied systematically, so this pair needn't be a known or workable etch. A star marks what is bound to the surface. Each gas is the one written molecule, though some would condense or form dimers, as those of Al and Ga do strongly. Plane-wave PAW DFT on slabs in the DFT code, with no zero-point terms. A learned potential proposed the structures, r²SCAN+rVV10 converged them, and any other method is a single point on those. This sort missed our check against the temperatures at which chlorosilanes begin to exchange Cl for F on fluoride powders, which tests only an order. Over 14 cases, the path's highest point over the free reagent in r²SCAN+rVV10 put 16 of 22 like pairs (73%) in the measured order, where the mark was 75% and chance gives 50%. No other reagent or sort of surface was tested. Si(CH₃)₄, which doesn't react, lay above SiCl₄ on 5 of the 5 fluorides that have both values, where the mark was 5 of 6. No single step's measured barrier was found. RPBE has no dispersion term, so can put a state that dispersion binds, as it does a large adsorbed molecule, far too high. The methods' agreement is therefore also counted without it. A search with twice the effort and another seed led DFT to a highest saddle or a product over 0.1 eV lower in 8 of 28 repeated cases (by up to 1.19 eV), and to another sort of outcome in 3. On bare oxides alone, it found a lower one in 4 of 7. "], "members": [{"member": "AlCl(CH₃)₂", "note": "F* + AlCl(CH₃)₂ → CH₃* + AlFCl(CH₃). The gas is bound as an adduct, by its Al to the surface's F. It's on the prepared surface, which can rebuild to a lower form. Its own record lists a doubt.", "r²SCAN+rVV10": -1.45, "HSE06-D3(BJ)": -1.6, "rev-vdW-DF2": -1.19, "RPBE": -0.04, "ωB97M-V": -1.49}, {"member": "B(CH₃)₃", "note": "F* + B(CH₃)₃ → CH₃* + BF(CH₃)₂. It's on the prepared surface, which can rebuild to a lower form. Its own record lists a doubt.", "r²SCAN+rVV10": -0.4, "HSE06-D3(BJ)": -0.46, "rev-vdW-DF2": -0.32, "RPBE": 0.28, "ωB97M-V": -0.43}, {"member": "Ga(CH₃)₃", "note": "F* + Ga(CH₃)₃ → CH₃* + GaF(CH₃)₂. It's on the prepared surface, which can rebuild to a lower form. Its own record lists a doubt. ", "r²SCAN+rVV10": -0.57, "HSE06-D3(BJ)": -0.63, "rev-vdW-DF2": -0.41, "RPBE": 0.27, "ωB97M-V": -0.58}, {"member": "In(CH₃)₃", "note": "No reliable value was found."}, {"member": "Si(CH₃)₄", "note": "F* + Si(CH₃)₄ → CH₃* + SiF(CH₃)₃. It's on the prepared surface, which can rebuild to a lower form. Its own record lists a doubt.", "r²SCAN+rVV10": -0.39, "HSE06-D3(BJ)": -0.5, "rev-vdW-DF2": -0.32, "RPBE": 0.28, "ωB97M-V": -0.43}, {"member": "Zn(CH₃)₂", "note": "F* + Zn(CH₃)₂ → CH₃* + ZnF(CH₃). It's on the prepared surface, which can rebuild to a lower form. Its own record lists a doubt.", "r²SCAN+rVV10": -0.46, "HSE06-D3(BJ)": -0.53, "rev-vdW-DF2": -0.32, "RPBE": 0.32, "ωB97M-V": -0.46}], "agreement": {"margin": 0.03, "all methods but RPBE": {"on_each_member's_sign": {"agree": 5, "disagree": 0}, "on_each_pair's_order": {"agree": 7, "disagree": 0, "too_close_to_tell": 3}}, "all methods": {"on_each_member's_sign": {"agree": 1, "disagree": 4}, "on_each_pair's_order": {"agree": 5, "disagree": 2, "too_close_to_tell": 3}}, "HSE06-D3(BJ) against r²SCAN+rVV10": {"on_each_member's_sign": {"agree": 5, "disagree": 0}, "on_each_pair's_order": {"agree": 8, "disagree": 0, "too_close_to_tell": 2}, "mean_difference": -0.09, "mean_absolute_difference_as_percent_of_the_mean_size": 13.8, "mean_absolute_difference_in_changes_between_members_as_percent_of_their_mean_size": 10.0}, "rev-vdW-DF2 against r²SCAN+rVV10": {"on_each_member's_sign": {"agree": 5, "disagree": 0}, "on_each_pair's_order": {"agree": 7, "disagree": 0, "too_close_to_tell": 3}, "mean_difference": 0.142, "mean_absolute_difference_as_percent_of_the_mean_size": 21.7, "mean_absolute_difference_in_changes_between_members_as_percent_of_their_mean_size": 20.1}, "ωB97M-V against r²SCAN+rVV10": {"on_each_member's_sign": {"agree": 5, "disagree": 0}, "on_each_pair's_order": {"agree": 7, "disagree": 0, "too_close_to_tell": 3}, "mean_difference": -0.024, "mean_absolute_difference_as_percent_of_the_mean_size": 3.7, "mean_absolute_difference_in_changes_between_members_as_percent_of_their_mean_size": 4.8}, "RPBE against r²SCAN+rVV10": {"on_each_member's_sign": {"agree": 1, "disagree": 4}, "on_each_pair's_order": {"agree": 5, "disagree": 2, "too_close_to_tell": 3}, "mean_difference": 0.876, "mean_absolute_difference_as_percent_of_the_mean_size": 133.9, "mean_absolute_difference_in_changes_between_members_as_percent_of_their_mean_size": 71.6}}}, {"quantity": "the reaction energy, in eV", "methods_and_checks": ["A model of a step in thermal atomic layer etching. Materials and reagents are varied systematically, so this pair needn't be a known or workable etch. A star marks what is bound to the surface. Each gas is the one written molecule, though some would condense or form dimers, as those of Al and Ga do strongly. Plane-wave PAW DFT on slabs in the DFT code, with no zero-point terms. A learned potential proposed the structures, r²SCAN+rVV10 converged them, and any other method is a single point on those. This sort missed our check against the temperatures at which chlorosilanes begin to exchange Cl for F on fluoride powders, which tests only an order. Over 14 cases, the path's highest point over the free reagent in r²SCAN+rVV10 put 16 of 22 like pairs (73%) in the measured order, where the mark was 75% and chance gives 50%. No other reagent or sort of surface was tested. Si(CH₃)₄, which doesn't react, lay above SiCl₄ on 5 of the 5 fluorides that have both values, where the mark was 5 of 6. No single step's measured barrier was found. RPBE has no dispersion term, so can put a state that dispersion binds, as it does a large adsorbed molecule, far too high. The methods' agreement is therefore also counted without it. A search with twice the effort and another seed led DFT to a highest saddle or a product over 0.1 eV lower in 8 of 28 repeated cases (by up to 1.19 eV), and to another sort of outcome in 3. On bare oxides alone, it found a lower one in 4 of 7. "], "members": [{"member": "AlCl(CH₃)₂", "note": "F* + AlCl(CH₃)₂ → CH₃* + AlFCl(CH₃). It's on the prepared surface, which can rebuild to a lower form. Its own record lists a doubt.", "r²SCAN+rVV10": 0.37, "HSE06-D3(BJ)": 0.27, "rev-vdW-DF2": 0.36, "RPBE": 0.46, "ωB97M-V": 0.36}, {"member": "B(CH₃)₃", "note": "F* + B(CH₃)₃ → CH₃* + BF(CH₃)₂. It's on the prepared surface, which can rebuild to a lower form. Its own record lists a doubt.", "r²SCAN+rVV10": 0.72, "HSE06-D3(BJ)": 0.63, "rev-vdW-DF2": 0.73, "RPBE": 0.86, "ωB97M-V": 0.68}, {"member": "Ga(CH₃)₃", "note": "F* + Ga(CH₃)₃ → CH₃* + GaF(CH₃)₂. It's on the prepared surface, which can rebuild to a lower form. Its own record lists a doubt.", "r²SCAN+rVV10": 0.96, "HSE06-D3(BJ)": 0.89, "rev-vdW-DF2": 0.94, "RPBE": 1.07, "ωB97M-V": 0.96}, {"member": "In(CH₃)₃", "note": "F* + In(CH₃)₃ → CH₃* + InF(CH₃)₂. It's on the prepared surface, which can rebuild to a lower form. Its own record lists a doubt.", "r²SCAN+rVV10": 0.99, "HSE06-D3(BJ)": 0.96, "rev-vdW-DF2": 0.97, "RPBE": 1.09}, {"member": "Si(CH₃)₄", "note": "F* + Si(CH₃)₄ → CH₃* + SiF(CH₃)₃. It's on the prepared surface, which can rebuild to a lower form. The surface after is in the lowest form that was found with the ligand on that atom, and not the path's own. Its own record lists a doubt.", "r²SCAN+rVV10": 0.67, "rev-vdW-DF2": 0.71, "RPBE": 0.85, "HSE06-D3(BJ)": 0.62, "ωB97M-V": 0.65}, {"member": "Zn(CH₃)₂", "note": "F* + Zn(CH₃)₂ → CH₃* + ZnF(CH₃). It's on the prepared surface, which can rebuild to a lower form. Its own record lists a doubt.", "r²SCAN+rVV10": 1.19, "HSE06-D3(BJ)": 1.1, "rev-vdW-DF2": 1.17, "RPBE": 1.3, "ωB97M-V": 1.18}], "agreement": {"margin": 0.03, "all methods but RPBE": {"on_each_member's_sign": {"agree": 6, "disagree": 0}, "on_each_pair's_order": {"agree": 13, "disagree": 0, "too_close_to_tell": 2}}, "all methods": {"on_each_member's_sign": {"agree": 6, "disagree": 0}, "on_each_pair's_order": {"agree": 13, "disagree": 0, "too_close_to_tell": 2}}, "HSE06-D3(BJ) against r²SCAN+rVV10": {"on_each_member's_sign": {"agree": 6, "disagree": 0}, "on_each_pair's_order": {"agree": 13, "disagree": 0, "too_close_to_tell": 2}, "mean_difference": -0.0717, "mean_absolute_difference_as_percent_of_the_mean_size": 8.8, "mean_absolute_difference_in_changes_between_members_as_percent_of_their_mean_size": 9.2}, "rev-vdW-DF2 against r²SCAN+rVV10": {"on_each_member's_sign": {"agree": 6, "disagree": 0}, "on_each_pair's_order": {"agree": 13, "disagree": 0, "too_close_to_tell": 2}, "mean_difference": -0.00333, "mean_absolute_difference_as_percent_of_the_mean_size": 2.4, "mean_absolute_difference_in_changes_between_members_as_percent_of_their_mean_size": 7.5}, "ωB97M-V against r²SCAN+rVV10": {"on_each_member's_sign": {"agree": 5, "disagree": 0}, "on_each_pair's_order": {"agree": 9, "disagree": 0, "too_close_to_tell": 1}, "mean_difference": -0.016, "mean_absolute_difference_as_percent_of_the_mean_size": 2.0, "mean_absolute_difference_in_changes_between_members_as_percent_of_their_mean_size": 4.7}, "RPBE against r²SCAN+rVV10": {"on_each_member's_sign": {"agree": 6, "disagree": 0}, "on_each_pair's_order": {"agree": 13, "disagree": 0, "too_close_to_tell": 2}, "mean_difference": 0.122, "mean_absolute_difference_as_percent_of_the_mean_size": 14.9, "mean_absolute_difference_in_changes_between_members_as_percent_of_their_mean_size": 10.8}}}]}